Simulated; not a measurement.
{"formula": "Fe4CoPd15", "space_group": "P4/mmm", "property": "plasma frequency and Fermi velocity", "method": {"name": "r²SCAN", "program": "The DFT code and BoltzTraP2 26.3.1", "known_error": "In our tests on 28 metals, its plasma frequencies missed the measured ones by 13% in the median and were mostly too high, most of all in the magnets Fe and FeSn, at 1.7 and 2.6 times the measured."}, "notes": ["BoltzTraP2 interpolated the bands from 3250 irreducible k-points. The sums over the Fermi surface are at 300 K, without spin–orbit coupling. The plasma frequency is Drude's, unscreened. All electrons are taken to have one mean free path λ, which isn't calculated. Correlations that make electrons heavier are left out.", "These are the figures of the magnetic order that is given, and can change much with that order.", "The remaining notes are on the crystal's structure and ground state.", "r²SCAN puts the magnetic metals Cr, Fe and Co too low in energy beside many of their compounds, so one that has been made can seem unstable, most of all where that element is among its competing phases.", "r²SCAN can give a metal moments that are too large, or that the real one lacks, and can choose the wrong order."], "values": {"plasma_frequency_eV": 5.34, "rms_fermi_velocity_1e5_m_per_s": 5.37, "resistivity_times_mean_free_path_1e-16_ohm_m2": 12.5, "lowest_plasma_frequency_eV": 5.29, "highest_plasma_frequency_eV": 5.37, "resistivity_times_mean_free_path_along_best_axis_1e-16_ohm_m2": 11.8, "resistivity_times_mean_free_path_along_worst_axis_1e-16_ohm_m2": 14.3, "spin_polarisation_of_current_percent": 64}, "structure": {"cell": {"a": 3.853, "c": 19.349}, "sites": [["Fe", "2g", 0, 0, 0.1993], ["Fe", "2g", 0, 0, 0.3999], ["Co", "1a", 0, 0, 0], ["Pd", "1c", 0.5, 0.5, 0], ["Pd", "2e", 0, 0.5, 0.5], ["Pd", "2h", 0.5, 0.5, 0.2003], ["Pd", "2h", 0.5, 0.5, 0.4], ["Pd", "4i", 0, 0.5, 0.1006], ["Pd", "4i", 0, 0.5, 0.3]], "relaxed_in": "r²SCAN", "starting_structure": "a calculated one from the Alexandria database"}, "ground_state": {"method": "r²SCAN", "program": "dft", "energy_above_hull_meV_per_atom": 23, "magnetic_order": "ferromagnetic"}, "notes_on_the_results": {"notes": ["The plasma frequency is 5.37 eV in the ab plane and 5.29 along c, with a root mean square of 5.34.", "The resistivity times λ is 11.8 × 10⁻¹⁶ Ω m² in the ab plane and 14.3 along c, with a harmonic mean of 12.5.", "The mean plasma frequency is 4.84 eV for the majority spin and 2.26 eV for the minority spin, which add in squares. In these sums the two spins have 0.12 and 0.42 states per eV and atom, with root-mean-square velocities of 10.3 and 2.58 × 10⁵ m/s. With one relaxation time, the current's spin polarisation is 64%, in favour of the majority spin."]}, "run_times": {"this_property": ["r²SCAN single point with band energies, 41 runs (20 atoms, 864 k-points, spin-polarised): from 57 s (bands at 182 k-points) to 5.2 min (bands at 191 k-points) on 16 vCPUs, summing to 2.0 h.", "BoltzTraP2, band interpolation and Boltzmann transport, 5 runs (20 atoms): from 33 s (37 bands, 44 irreducible k-points) to 67 s (38 bands, 1,273 irreducible k-points) on 4 vCPUs (Intel Xeon), summing to 4.4 min.", "BoltzTraP2, band interpolation and Boltzmann transport (20 atoms, 38 bands, 3,250 irreducible k-points): 96 s on 32 vCPUs (Intel Xeon).", "Together these used 33 vCPU-hours."]}}